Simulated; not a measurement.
{"material": "amorphous SiO₂/largely crystalline HfO₂ with an oxide layer of 50% Dy and 50% Po", "family": "dipole layers between amorphous silica and largely crystalline hafnia", "design": {"dopant": "Dy", "codopant": "Po", "share": 50}, "added_cations_1e14_per_cm2": {"Dy": 3.63, "Po": 3.63}, "method": "Learned potentials made this structure. NEP89 quenched the two films, and PET-MAD relaxed them, and then, with every mass set to 25 u, melted the middle of the stack at 5000 K, held it at 3200 K for 4.5 ps, cooled it to 1400 K in 9 ps and then to 100 K, and relaxed it. r²SCAN in our DFT code at 500 eV (PAW, Γ point, dipole correction) then relaxed it for up to 12 steps, towards 0.12 eV/Å. Atoms tagged 0 stayed where the potentials put them, and those tagged 2 moved as one body. The undoped stacks' and crystalline oxides' values were calculated beforehand in our DFT code, with the same PAW files. A threshold shift is the vacuum step of a blank, which is the same stack with a layer of HfO₂, less this stack's. The learned potential is poor for open 4f shells, so it melted Y in place of Dy, and only the DFT relaxation tells the two apart. There Dy is trivalent, with its 4f electrons held in the core, so their levels are left out of the gap.", "check_against_measurements": "This method missed its check: for six elements, differences between mean shifts were 0.32 V off, where 0.25 was allowed and predicting no change gives 0.44. That supports a large change's direction, and not its size. The other quantities are unchecked. Measured with Dy alone, in other stacks: about −0.25 V from a 1 nm cap, of which an unknown share reached the interface (Van Elshocht et al., Journal of Vacuum Science and Technology B 27, 209, 2009). No measured shift was compared for Po.", "limits": "There is no silicon channel, gate metal or fixed charge, and the layer was put at the interface by hand. The potentials have no explicit long-range electrostatics. PET-MAD's energies favour large dipoles more than r²SCAN's do, so it probably exaggerates differences between layers. The slab's free faces can set its gap. The melt's height is fixed by an assumed volume for each oxide, which the added thickness mostly repeats.", "note": "This is one small glass. Its step scatters from glass to glass by 0.6 to 1.2 V, depending on the layer, so only the mean of many is a prediction. A state's shares are as our DFT code divides it among the atoms, and another division would give other shares.", "caution": "Some of these results are doubtful; see the notes after them.", "zero_of_the_shifts": "The blank only adds HfO₂ to HfO₂, which should shift nothing, yet its vacuum step lies 0.26 ± 0.05 V from that of the stack with no layer, for an unknown cause. So the zero of these shifts is unsure by about that much, and those from the blank were mostly more negative than the measured ones.", "threshold_shift_of_all_cells_V": {"mean": -0.681, "standard_error": 0.073, "cells": 126, "mean_from_the_stack_with_no_layer": -0.402}, "r2SCAN": {"vacuum_step_hafnia_less_silica_eV": -0.945, "slab_gap_eV": 3.16, "highest_filled_state_shares": {"O": 0.96, "Si": 0.0, "Hf": 0.04, "Dy": 0.0, "Po": 0.0}, "lowest_empty_state_shares": {"O": 0.5, "Si": 0.01, "Hf": 0.03, "Dy": 0.02, "Po": 0.45}, "threshold_shift_V": -0.344, "largest_force_left_eV_per_angstrom": 0.095, "dopants": {"Dy": {"effective_coordination_number": 4.76, "oxygen_bond_angstrom": 2.244, "share_of_its_oxygens_on_Si": 0.45, "share_of_its_oxygens_on_Hf": 0.65}, "Po": {"effective_coordination_number": 4.58, "oxygen_bond_angstrom": 2.161, "share_of_its_oxygens_on_Si": 0.44, "share_of_its_oxygens_on_Hf": 0.44}}, "Si_O_Si_bridges": 41, "oxygens_on_one_Si": 14, "O_O_bonds": 0}, "structure_from_the_learned_potentials": {"cell_angstrom": [10.5, 10.5, 29.0], "elements": "O O O Si O Si Si Si Si O O O Si O O Si O O Si O Si O O Si O Si O Si O Si O O O O O Si O O Si O Si O O O O O O Si O O O O O O O Si O Si Si Si Si O Si O O O O O Si O O O O Hf O Hf Hf O O O O O O O O O Hf Hf O O O Hf O Hf O O O O Hf O Hf O O O Hf O Hf Hf O O O O Hf Hf Hf O Hf Hf O Hf O O O Hf Hf Hf O O O Hf O Hf O O O O O O O O Hf O O O O O O O Dy O O Dy O O Po Po O Dy Dy O O Po O O O Po", "tags": "1010011110010111110000110000100011111101010100100001000111101011010101002212212212222111212111222221221121112122122111121111221212211121211112221111111111111111111111", "positions_angstrom": [[2.545, 5.11, 10.199], [8.64, 5.703, 7.387], [2.194, 9.775, 9.02], [5.654, 4.928, 6.578], [6.681, 10.021, 8.687], [5.884, 0.943, 8.996], [7.91, 3.329, 13.883], [10.349, 4.711, 14.901], [1.456, 4.721, 9.064], [6.353, 4.644, 8.024], [8.553, 8.902, 7.269], [7.692, 1.87, 14.613], [1.719, 0.686, 8.368], [10.0, 9.816, 11.917], [8.702, 6.436, 11.829], [9.151, 0.336, 10.996], [4.511, 0.715, 9.769], [9.826, 1.801, 11.016], [2.967, 1.622, 5.799], [2.766, 3.223, 5.488], [8.082, 9.222, 8.767], [2.188, 3.916, 7.857], [8.104, 7.802, 9.567], [0.735, 2.522, 10.736], [8.873, 7.211, 5.24], [7.969, 4.474, 8.234], [9.904, 9.843, 5.228], [2.728, 4.519, 6.442], [0.356, 3.835, 9.841], [0.227, 0.651, 5.769], [0.451, 7.987, 6.61], [4.494, 1.259, 5.306], [8.508, 8.662, 13.983], [9.102, 10.242, 9.507], [8.142, 5.024, 9.755], [2.828, 8.319, 9.242], [1.589, 1.572, 9.692], [6.26, 6.659, 10.896], [8.563, 2.838, 5.846], [5.184, 8.683, 12.384], [8.208, 5.837, 5.817], [6.752, 1.998, 9.953], [2.876, 1.287, 7.393], [7.733, 0.56, 11.798], [8.455, 3.114, 7.46], [5.592, 3.574, 5.712], [6.968, 4.356, 14.703], [9.53, 8.482, 6.056], [0.432, 0.506, 7.385], [6.58, 5.996, 5.769], [1.726, 0.815, 5.107], [1.926, 7.63, 10.435], [4.114, 5.325, 6.703], [0.811, 6.047, 8.396], [7.326, 1.817, 5.431], [7.818, 6.47, 10.471], [3.876, 6.528, 11.886], [4.964, 7.533, 11.227], [2.392, 6.298, 11.295], [1.43, 6.865, 7.144], [4.454, 9.169, 13.743], [1.761, 5.754, 5.993], [6.79, 1.935, 11.601], [1.768, 2.59, 11.944], [8.563, 4.352, 5.161], [9.162, 10.306, 16.106], [5.712, 1.647, 7.545], [4.337, 8.217, 9.871], [5.797, 2.002, 5.974], [9.502, 3.798, 13.879], [2.737, 7.598, 7.774], [9.898, 2.016, 5.465], [8.192, 3.055, 22.079], [9.666, 10.054, 23.464], [1.936, 4.768, 20.267], [9.668, 3.054, 23.464], [1.829, 8.304, 22.361], [4.319, 6.343, 15.921], [0.462, 4.802, 23.832], [2.942, 6.554, 22.076], [3.21, 8.236, 14.305], [5.663, 6.556, 21.882], [8.521, 1.305, 23.893], [3.27, 4.804, 23.89], [8.19, 6.557, 22.08], [9.959, 5.263, 19.457], [5.932, 2.566, 19.148], [8.849, 4.322, 18.063], [0.461, 8.305, 23.835], [7.152, 8.972, 17.204], [5.662, 10.054, 21.883], [5.24, 8.081, 16.858], [6.833, 3.842, 17.685], [5.056, 5.979, 19.774], [0.415, 3.053, 21.876], [5.71, 1.304, 23.839], [2.944, 3.054, 22.076], [8.521, 8.306, 23.893], [4.416, 3.053, 23.466], [4.506, 4.091, 19.506], [7.079, 1.305, 22.368], [3.268, 1.305, 23.889], [6.774, 6.972, 15.636], [9.666, 4.553, 16.337], [7.08, 4.805, 22.366], [0.543, 9.151, 14.327], [1.362, 6.564, 19.363], [5.878, 5.049, 16.233], [0.413, 10.053, 21.877], [1.742, 1.183, 20.25], [0.413, 6.555, 21.877], [8.522, 4.807, 23.892], [2.538, 2.925, 16.073], [7.077, 8.306, 22.369], [1.831, 4.803, 22.361], [6.98, 1.254, 20.219], [2.676, 2.967, 19.715], [0.207, 9.81, 19.843], [5.375, 9.542, 15.047], [4.413, 10.054, 23.467], [1.159, 10.362, 18.11], [5.715, 6.405, 17.987], [10.1, 7.93, 19.554], [8.552, 6.675, 19.879], [1.83, 1.305, 22.36], [9.666, 6.555, 23.464], [7.143, 5.095, 20.184], [5.71, 4.804, 23.837], [9.075, 10.381, 18.836], [4.413, 6.553, 23.466], [5.665, 3.053, 21.882], [7.037, 10.045, 19.037], [4.524, 3.516, 15.969], [1.862, 8.584, 20.202], [3.268, 8.304, 23.888], [3.283, 8.882, 16.953], [0.461, 1.305, 23.832], [6.343, 1.125, 17.722], [2.01, 3.148, 17.884], [8.292, 6.435, 17.889], [10.202, 1.002, 17.299], [2.941, 10.055, 22.077], [8.19, 10.055, 22.08], [5.709, 8.304, 23.842], [4.182, 1.584, 19.279], [5.209, 9.163, 18.676], [3.584, 1.162, 16.039], [7.564, 3.186, 12.295], [5.787, 1.378, 15.658], [5.366, 1.812, 12.326], [1.35, 6.087, 12.496], [3.474, 1.255, 11.531], [0.928, 1.599, 15.757], [1.316, 6.587, 17.438], [10.188, 7.524, 12.766], [8.522, 7.796, 16.244], [10.261, 6.349, 14.584], [3.284, 9.996, 19.107], [2.246, 6.589, 15.553], [9.433, 2.487, 18.257], [3.496, 0.009, 13.462], [9.436, 0.012, 14.046], [1.477, 4.432, 15.073], [7.324, 8.304, 20.213], [3.397, 6.811, 19.334], [2.335, 10.05, 15.423]]}, "structure_after_r2SCAN": {"cell_angstrom": [10.5, 10.5, 29.0], "elements": "O O O Si O Si Si Si Si O O O Si O O Si O O Si O Si O O Si O Si O Si O Si O O O O O Si O O Si O Si O O O O O O Si O O O O O O O Si O Si Si Si Si O Si O O O O O Si O O O O Hf O Hf Hf O O O O O O O O O Hf Hf O O O Hf O Hf O O O O Hf O Hf O O O Hf O Hf Hf O O O O Hf Hf Hf O Hf Hf O Hf O O O Hf Hf Hf O O O Hf O Hf O O O O O O O O Hf O O O O O O O Dy O O Dy O O Po Po O Dy Dy O O Po O O O Po", "tags": "1010011110010111110000110000100011111101010100100001000111101011010101002212212212222111212111222221221121112122122111121111221212211121211112221111111111111111111111", "positions_angstrom": [[2.508, 5.137, 10.244], [8.64, 5.703, 7.387], [2.167, 9.772, 9.014], [5.654, 4.928, 6.578], [6.681, 10.021, 8.687], [5.861, 0.913, 8.972], [7.944, 3.301, 13.716], [10.292, 4.687, 14.739], [1.463, 4.732, 9.069], [6.353, 4.644, 8.024], [8.553, 8.902, 7.269], [7.793, 1.816, 14.42], [1.719, 0.686, 8.368], [10.147, 9.789, 11.821], [8.715, 6.436, 11.798], [9.251, 0.303, 10.949], [4.481, 0.681, 9.72], [9.878, 1.783, 11.034], [2.967, 1.622, 5.799], [2.766, 3.223, 5.488], [8.082, 9.222, 8.767], [2.188, 3.916, 7.857], [8.152, 7.816, 9.578], [0.758, 2.545, 10.734], [8.873, 7.211, 5.24], [7.969, 4.474, 8.234], [9.904, 9.843, 5.228], [2.728, 4.519, 6.442], [0.357, 3.841, 9.833], [0.227, 0.651, 5.769], [0.451, 7.987, 6.61], [4.494, 1.259, 5.306], [8.486, 8.733, 13.76], [9.123, 10.257, 9.454], [8.176, 5.009, 9.748], [2.831, 8.33, 9.229], [1.603, 1.59, 9.685], [6.279, 6.633, 10.793], [8.563, 2.838, 5.846], [5.292, 8.707, 12.262], [8.208, 5.837, 5.817], [6.739, 1.924, 9.943], [2.876, 1.287, 7.393], [7.834, 0.496, 11.771], [8.455, 3.114, 7.46], [5.592, 3.574, 5.712], [6.962, 4.275, 14.54], [9.53, 8.482, 6.056], [0.432, 0.506, 7.385], [6.58, 5.996, 5.769], [1.726, 0.815, 5.107], [1.952, 7.653, 10.45], [4.114, 5.325, 6.703], [0.811, 6.047, 8.396], [7.326, 1.817, 5.431], [7.848, 6.458, 10.442], [3.955, 6.544, 11.839], [5.018, 7.544, 11.143], [2.44, 6.346, 11.333], [1.43, 6.865, 7.144], [4.478, 9.249, 13.552], [1.761, 5.754, 5.993], [6.84, 1.834, 11.569], [1.796, 2.65, 11.934], [8.563, 4.352, 5.161], [9.068, 10.348, 15.936], [5.712, 1.647, 7.545], [4.355, 8.214, 9.803], [5.797, 2.002, 5.974], [9.52, 3.771, 13.662], [2.737, 7.598, 7.774], [9.898, 2.016, 5.465], [8.218, 3.03, 21.776], [9.692, 10.029, 23.16], [1.941, 4.768, 19.958], [9.694, 3.029, 23.16], [1.854, 8.279, 22.057], [4.213, 6.318, 15.776], [0.488, 4.777, 23.528], [2.968, 6.529, 21.772], [3.296, 8.282, 14.163], [5.689, 6.531, 21.579], [8.547, 1.281, 23.589], [3.295, 4.779, 23.587], [8.216, 6.532, 21.776], [9.974, 5.266, 19.168], [5.914, 2.572, 18.926], [8.787, 4.267, 17.895], [0.487, 8.28, 23.531], [7.099, 8.935, 16.975], [5.688, 10.03, 21.579], [5.163, 8.062, 16.665], [6.77, 3.807, 17.417], [5.017, 5.996, 19.511], [0.441, 3.029, 21.572], [5.736, 1.279, 23.536], [2.97, 3.03, 21.772], [8.547, 8.282, 23.589], [4.442, 3.028, 23.162], [4.49, 4.106, 19.242], [7.105, 1.281, 22.064], [3.294, 1.28, 23.586], [6.689, 6.958, 15.362], [9.617, 4.378, 16.149], [7.106, 4.78, 22.062], [0.5, 9.024, 14.343], [1.343, 6.552, 19.026], [5.806, 5.043, 16.011], [0.438, 10.028, 21.573], [1.746, 1.154, 19.945], [0.439, 6.53, 21.574], [8.548, 4.782, 23.588], [2.49, 2.898, 15.791], [7.103, 8.281, 22.066], [1.857, 4.778, 22.057], [6.993, 1.247, 19.939], [2.667, 2.965, 19.449], [0.203, 9.777, 19.561], [5.37, 9.672, 14.854], [4.438, 10.029, 23.163], [1.131, 10.345, 17.808], [5.744, 6.397, 17.746], [10.092, 7.908, 19.238], [8.555, 6.667, 19.602], [1.856, 1.28, 22.056], [9.692, 6.53, 23.16], [7.193, 5.024, 19.855], [5.736, 4.779, 23.533], [9.058, 10.354, 18.59], [4.439, 6.528, 23.163], [5.691, 3.029, 21.578], [7.002, 10.039, 18.778], [4.468, 3.502, 15.686], [1.858, 8.552, 19.899], [3.294, 8.279, 23.585], [3.258, 8.943, 16.776], [0.487, 1.28, 23.528], [6.294, 1.112, 17.473], [2.003, 3.094, 17.604], [8.291, 6.39, 17.585], [10.155, 1.026, 17.112], [2.966, 10.03, 21.773], [8.216, 10.03, 21.776], [5.735, 8.279, 23.538], [4.179, 1.589, 19.057], [5.175, 9.128, 18.482], [3.544, 1.152, 15.789], [7.566, 3.159, 12.144], [5.763, 1.441, 15.419], [5.462, 1.67, 12.377], [1.499, 6.25, 12.63], [3.524, 1.351, 11.478], [0.865, 1.533, 15.497], [1.254, 6.62, 17.1], [10.157, 7.596, 12.692], [8.433, 7.748, 16.01], [10.096, 6.311, 14.449], [3.266, 10.025, 18.882], [2.176, 6.597, 15.181], [9.42, 2.464, 18.163], [3.45, -0.004, 13.182], [9.454, 0.044, 13.961], [1.419, 4.434, 14.862], [7.325, 8.273, 19.916], [3.389, 6.795, 18.965], [2.333, 10.029, 15.265]]}, "notes_on_the_results": {"known_limit": "Where our DFT code holds a lanthanide's 4f shell in the core, it uses pslibrary's PAW files with an added f projector. That projector was set by agreement with VASP, so a repeat in VASP isn't wholly independent. "}, "run_times": ["melt and quench of 2 cells with the learned potential PET-MAD, 64 runs (166 atoms): 2,064 to 7,037 s each on 4 vCPUs (AMD EPYC, Intel Xeon).", "r²SCAN relaxation in our DFT code, 128 runs (166 atoms): 518 to 2,985 s each on 16 vCPUs (AMD EPYC, Intel Xeon).", "HSE06 single point in our DFT code, 4 runs (166 atoms): 875 to 1,582 s each on 16 vCPUs (AMD EPYC, Intel Xeon)."]}